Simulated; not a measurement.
{"formula": "SrPdO3", "space_group": "Cmcm", "property": "refractive index and optical absorption", "method": {"name": "r²SCAN by independent particles, moved to HSE06's gap, without excitons, local fields, phonons or spin–orbit coupling", "program": "dft", "known_error": "In our tests on 54 crystals with direct gaps over 1.2 eV, it missed the refractive index measured below the gap by 3% on average, while Abbe numbers were about a quarter too high, and absorption near the edge was often only half the measured."}, "notes": ["The onsets share the error of HSE06's gap. We have no test on such crystals, and in our tests on nine compounds of Pd, Pt or Ir without moments, none an oxide, fluoride or chloride, HSE06 missed the measured gap by 0.3 eV on average, either way.", "Coordinates of k are in the reciprocal axes of the conventional cell."], "caution": "Some of these results are doubtful; see the notes after them.", "structure": {"cell": {"a": 3.167, "b": 10.214, "c": 7.582}, "sites": [["Sr", "4c", 0, 0.2497, 0.25], ["Pd", "4a", 0, 0, 0], ["O", "4c", 0, 0.9318, 0.25], ["O", "8f", 0, 0.3771, 0.5431]], "relaxed_in": "r²SCAN", "starting_structure": "a calculated one from the Open Quantum Materials Database"}, "values": {"refractive_index_at_long_wavelengths": 2.68, "electronic_permittivity": 7.18, "refractive_index_at_589_nm": 3.0, "refractive_index_at_589_nm_by_polarisation": {"along a": 3.02, "along b": 2.66, "along c": 3.29}, "birefringence_at_long_wavelengths": 0.409, "birefringence_at_589_nm": 0.622, "abbe_number": null, "onset_of_direct_absorption_at_1_per_μm_eV": 2.48, "onset_above_band_gap_eV": 0.37, "onset_of_direct_absorption_at_10_per_μm_eV": 2.84, "direct_absorption_at_589_nm_per_μm": 0, "efficiency_of_an_ideal_solar_cell_0.5_μm_thick_by_direct_absorption_percent": 12.3}, "ground_state": {"method": "r²SCAN", "program": "dft", "energy_above_hull_meV_per_atom": 23, "magnetic_order": "none"}, "notes_on_the_results": {"notes": ["Every transition is moved up by 1.25 eV, which makes the least direct gap 2.12 eV, as in HSE06. That is also its band gap, to within 0.02 eV.", "The transition across r²SCAN's least direct gap, at the zone-boundary point k = (0, 1, 0), is forbidden or nearly so: its Kane energy 2|p|²/m is under 0.01 eV. The first transition at that point whose mean Kane energy is 1 eV or more lies 1.42 eV higher.", "Direct absorption that is under 1 per μm, but can still matter in a thick piece, begins at the least direct gap of 2.12 eV.", "Some polarisation reaches 1 per μm at 2.44 eV, and at 2.66 eV all of them do, a spread of 0.22 eV. By axis, it is first reached at 2.44 eV along a, 2.46 eV along b and 2.66 eV along c.", "Up to 9 eV, the mean ε₂, smoothed by 0.1 eV, has peaks of 8.0 at 3.1 eV, 10 at 3.9 eV and 12 at 4.9 eV.", "The mean index rises by 0.4115 from 656 to 486 nm, for an Abbe number of 4.9, which doesn't count, since the crystal absorbs at or near those wavelengths.", "Sunlight (AM1.5G) offers 12.2 mA/cm² above the band gap of 2.11 eV, of which a film 500 nm thick on a mirror, with no reflection at its front, absorbs 7.4. With only the radiative loss of a perfect absorber with that gap, a film's efficiency would be 12.3%. That is as uncertain as the absorption near the edge.", "The shift exceeds the gap that it corrects, so the strength of the absorption near the edge is uncertain.", "The remaining notes are on the crystal's structure and ground state.", "Another structure of this formula, one from OQMD in space group C222_1, lies 14 meV per atom below the crystal.", "In our tests on compounds of Rh, Ir, Pd, Pt or Au with oxygen or a halogen, so narrow a gap in r²SCAN was typically 45 to 65% narrower than HSE06's, which may itself be too wide."]}, "run_times": {"this_property": ["HSE06 single point with band energies (10 atoms, 144 k-points, bands at 6 k-points): 34 s on 16 vCPUs (Intel Xeon).", "r²SCAN single point with independent-particle optics (10 atoms, 288 k-points, 144-point k-mesh for the optics, 95 bands, k·p interpolation between the k-points): 75 s on 4 vCPUs (Intel Xeon).", "r²SCAN single point with independent-particle optics (10 atoms, 288 k-points, 1 k-point for the optics, 34 empty bands): 29 s on 4 vCPUs (Intel Xeon).", "Together these used 16 vCPU-minutes."]}}